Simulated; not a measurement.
{"formula": "Te", "space_group": "P3_121", "property": "Bader charges", "method": {"name": "r²SCAN+rVV10, with Bader's analysis of the density", "program": "our DFT code", "known_error": "In our tests on over 100 crystals, our DFT code's and VASP's mean charges of an element differed by 0.01 e in the median, and by about 0.3 e at most, in perchlorates, where our DFT code's match a calculation with all the electrons."}, "notes": ["A Bader charge is not an oxidation state: in a salt it's usually smaller, and in an alloy it also counts how the atoms share the space.", "Our own script averages the atoms' charges, and gives any maximum of the density on a bond between two like atoms of a non-metal or metalloid to those atoms.", "The values leave out spin–orbit coupling.", "The remaining notes are on the crystal's structure and ground state.", "The ground state's two gaps alone don't show whether spin–orbit coupling has inverted the bands.", "With spin–orbit coupling a gap in r²SCAN+rVV10 is usually too narrow, unless the bands are inverted, so it needn't be nearer the real one than the gap without."], "caution": "The crystal's structure or ground state is in some doubt; see the notes after the results.", "values": {"mean_charges_e": {"Te": 0.0}, "mean_basin_volumes_Å3": {"Te": 34.2}}, "structure": {"cell": {"a": 4.466, "c": 5.949}, "sites": [["Te", "3a", 0.2649, 0, "1/3"]], "relaxed_in": "r²SCAN+rVV10", "starting_structure": "a measured one from the Crystallography Open Database"}, "ground_state": {"method": "r²SCAN+rVV10", "program": "our DFT code", "energy_above_hull_meV_per_atom": 0, "magnetic_order": "none"}, "notes_on_the_results": {"notes": ["The remaining notes are on the crystal's structure and ground state.", "Learned potentials relaxed some other structures of this formula and put them higher, and DFT didn't calculate them, so one may still be lower.", "In r²SCAN+rVV10, a gap as narrow as this crystal's is often half the real one, or less."]}, "run_times": {"this_property": ["Our DFT code, r²SCAN+rVV10 single point with Bader charges (3 atoms, 525 k-points): 6 s on 4 vCPUs (AMD EPYC)."]}}